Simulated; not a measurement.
{"formula": "GdHO", "space_group": "F-43m", "property": "band gap", "method": {"name": "HSE06, without phonons or spin–orbit coupling", "program": "dft", "known_error": "In our tests on crystals other than halides to which it gave 4 to 6 eV, HSE06 missed 14 measured band gaps by 0.4 eV on average, nearly always too narrow, and 28 edges of absorption by as much, either way."}, "notes": ["Whether the gap is direct is judged in the zone of the magnetic cell, which is 4 times as large as the crystal's primitive cell and folds its bands.", "HSE06 with spin–orbit coupling isn't set up here for magnets.", "The remaining notes are on the crystal's structure and ground state.", "r²SCAN can choose the wrong magnetic order, or give one to a crystal that really has none."], "values": {"band_gap_eV": 4.69, "gap_type": "indirect", "least_direct_gap_eV": 4.88, "band_gap_with_spin_orbit_eV": null}, "structure": {"cell": {"a": 5.367}, "sites": [["Gd", "4a", 0, 0, 0], ["O", "4c", 0.25, 0.25, 0.25], ["H", "4d", 0.75, 0.75, 0.75]], "relaxed_in": "r²SCAN", "starting_structure": "a calculated one from the Open Quantum Materials Database"}, "ground_state": {"method": "r²SCAN", "program": "dft", "energy_above_hull_meV_per_atom": 0, "band_gap_eV": 3.54, "magnetic_order": "antiferromagnetic"}, "run_times": {"this_property": ["HSE06 single point with band energies (12 atoms, 32 k-points, bands at 6 k-points, spin-polarised): 18 s on 16 vCPUs (AMD EPYC)."]}}